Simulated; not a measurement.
{"formula": "BaMg2FeH8", "space_group": "P-3m1", "property": "band gap", "method": {"name": "HSE06, without phonons or spin–orbit coupling, but for the values that name the coupling", "program": "dft", "known_error": "In our tests on eight compounds of Cr, Fe, Co or Ni without moments, HSE06's gap was always wider than the measured one, by 0.5 to 2.3 eV, about as much as it lay above plain r²SCAN's."}, "notes": ["If this gap lies between the filled and the empty d levels of Fe, HSE06 may overstate it, since in pyrite it sets such levels over 1 eV farther apart than GW does (Zhang and Jiang, 2021, Front. Chem. 9, 747972)."], "structure": {"cell": {"a": 4.533, "c": 6.911}, "sites": [["Ba", "1a", 0, 0, 0], ["Mg", "2d", "1/3", "2/3", 0.389], ["Fe", "1b", 0, 0, 0.5], ["H", "2d", "1/3", "2/3", 0.1125], ["H", "6i", 0.1598, 0.8402, 0.6353]], "relaxed_in": "r²SCAN", "starting_structure": "a calculated one from the Materials Project"}, "values": {"band_gap_eV": 3.52, "gap_type": "indirect", "valence_top_at": "L", "conduction_bottom_at": "M", "least_direct_gap_eV": 3.64, "least_direct_gap_at": "M", "band_gap_with_spin_orbit_eV": 3.52}, "ground_state": {"method": "r²SCAN", "program": "dft", "energy_above_hull_meV_per_atom": 0, "band_gap_eV": 1.92, "magnetic_order": "none"}, "notes_on_the_results": {"notes": ["Spin–orbit coupling doesn't change the gap in r²SCAN on this structure, and so is taken not to change HSE06's."]}, "run_times": {"this_property": ["HSE06 single point with band energies (12 atoms, 100 k-points, bands at 4 k-points): 12 s on 16 vCPUs (AMD EPYC).", "r²SCAN+SOC single point with band energies (12 atoms, 100 k-points, with a search for the band edges over many further k-points): 7 s on 16 vCPUs (AMD EPYC).", "Together these used 5.1 vCPU-minutes.", "Of these, the runs added for a study of the band edges with spin–orbit coupling (methods run: r²SCAN+SOC) used 1.9 vCPU-minutes.", "A calculation may also rest on runs that weren't added for it."]}}